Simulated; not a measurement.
{"molecule": "CF3NO", "what": "The cross section and rate for the ionisation of trifluoronitrosomethane by electrons, with its polarisability, in the gas", "formula": "CF3NO", "smiles": "FC(F)(F)N=O", "about": "Each species is calculated as one molecule in vacuum, in its lowest form found. Molecules are chosen to fill series, and some have never been made.", "series": ["The ions of the trifluoromethyl compounds CF3X, in the gas", "The ions of the nitrosyl compounds XNO, in the gas"], "method": {"structure": "The lowest form found of the neutral, a singlet, from starts that the learned potential OrbMol-v2 proposed. It was relaxed in ωB97X-D3(BJ), in PySCF.", "cross_section": "The binary-encounter-Bethe (BEB) model of Kim and Rudd (Phys. Rev. A 50, 3954), a formula with no fitted constant, on the binding and kinetic energies of Hartree–Fock orbitals from PySCF 2.15.1. Those are in def2-TZVP. The level with the largest share (100%) of the orbital that ωB97X-D3(BJ)'s ion lacks is moved to ωB97M-V's vertical ionisation energy, as is any that lies above that, and the others keep Hartree–Fock's energies, which are often too deep. The rates depend strongly on those levels, so they're rougher than the peak. It's the total over all the ions that a collision gives, but leaves out excitation followed by autoionisation. Orbitals of like energies are listed together.", "on_G₀W₀'s_levels": "The same sum, on ωB97X-D3(BJ)'s orbitals in that basis, with their binding energies from PySCF's G₀W₀ (density-fitted, by analytic continuation), and with no level moved. Each estimates a band of the photoelectron spectrum, without spin–orbit coupling, though beyond about 20 eV a real band often breaks up into satellites. Levels that DFT puts deeper than 40 eV only keep DFT's energies, and are marked so. A level's make-up is Löwdin's, in the free atoms' orbitals.", "dipole_and_polarisability": "ωB97M-V without its VV10 term, in PySCF, with all electrons in x2c-TZVPPall and diffuse functions. The polarisability is the electronic part alone, from the dipole in small static fields."}, "checks_against_measurements": ["On 13 measured peak cross sections of main-group molecules (etchants, CO2 and halides of Si, Ga, Ge and Sn), BEB on Hartree–Fock's levels is off by a mean of 1.54 Å² (20.6%), and it misses the limits that were set beforehand (20% in values, 50% in their differences, and 85% of those with the right sign). Its mean signed error is -9.8%, and its largest is 3.71 Å². Its differences between related molecules are 38% off, and 10 of the 11 that are clearly not zero have the right sign. On those 13, BEB on G₀W₀'s levels is off by 22.7%, and misses the limits too. On 7 more (alcohols, oxides of nitrogen and C2H2), which are too few to judge, the two are off by 12.5% and 20.6%, or 16.1% and 19.5% with a rough value for SiMe4.", "The rates, and the cross sections away from the peak, aren't checked.", "On 240 measured photoelectron bands up to 20 eV, of 50 small closed-shell molecules with no metal (matched in order), G₀W₀ is off by a mean of 0.24 eV (1.6%) and at most 1.0 eV, which passes the limit of 3% that was set beforehand. On 58 measured first bands of closed shells, many with heavy atoms, G₀W₀ is off by a mean of 0.15 eV (1.3%) and at most 0.5 eV, which passes the limit of 3% that was set beforehand. Radicals' aren't checked.", "On 16 measured polarisabilities (of hydrides, halides, three metallocenes and OsO4), ωB97M-V is off by a mean of 0.31 Å³ (3.6%), which passes the limit of 6% that was set beforehand, as do its trends. Its mean signed error is -2.2%, and its largest is 0.93 Å³. Its differences between related molecules are 11% off, and 23 of the 23 that are clearly not zero have the right sign."], "vertical_ionisation_energy_eV": {"ωB97M-V": 10.96, "PBE0-D3(BJ)": 10.85, "r²SCAN-D4": 10.61, "B2GP-PLYP-D3(BJ)": 10.95, "CCSD(T)": 10.97}, "Hartree–Fock_orbitals_[binding_eV,kinetic_eV,electrons]": [[12.5, 69.0, 2, "moved to the ionisation energy"], [17.4, 55.9, 2], [18.7, 94.9, 2], [18.8, 81.3, 4], [19.2, 89.0, 2], [19.5, 78.3, 2], [20.4, 81.3, 4], [23.0, 69.3, 2], [23.6, 75.4, 4], [26.0, 79.3, 2], [29.9, 68.5, 2], [43.3, 74.4, 2], [45.6, 104.8, 4], [48.2, 90.5, 2], [314.6, 436.5, 2], [428.8, 602.3, 2], [563.1, 794.5, 2], [717.7, 1013.4, 6]], "BEB_cross_section_Å²": {"12 eV": 0.066, "15 eV": 0.263, "20 eV": 0.676, "30 eV": 2.49, "50 eV": 4.91, "70 eV": 6.04, "100 eV": 6.63, "200 eV": 6.22, "500 eV": 4.17, "1000 eV": 2.67}, "its_peak": {"eV": 120, "Å²": 6.69}, "BEB_rate_coefficient_for_Maxwellian_electrons_m³_per_s": {"kT = 2 eV": {"value": 4e-17, "with_the_methods'_highest_and_lowest_ionisation_energies": [3.9e-17, 4.9e-17]}, "kT = 3 eV": {"value": 3.8e-16, "with_the_methods'_highest_and_lowest_ionisation_energies": [3.8e-16, 4.4e-16]}, "kT = 5 eV": {"value": 3.3e-15, "with_the_methods'_highest_and_lowest_ionisation_energies": [3.3e-15, 3.5e-15]}, "kT = 10 eV": {"value": 2.5e-14, "with_the_methods'_highest_and_lowest_ionisation_energies": [2.5e-14, 2.6e-14]}}, "on_G₀W₀'s_levels": {"G₀W₀_levels_[binding_eV,kinetic_eV,electrons,make-up]": [[11.1, 70.9, 2, "49% O 2p, 28% N 2p"], [16.4, 92.2, 4, "88% F 2p"], [16.8, 85.6, 4, "74% F 2p"], [17.5, 78.7, 4, "68% F 2p"], [18.0, 70.8, 4, "55% F 2p, 23% O 2p"], [20.5, 69.4, 2, "36% O 2p, 22% F 2p"], [21.5, 76.9, 4, "71% F 2p"], [23.4, 81.8, 2, "53% F 2p"], [26.4, 69.5, 2, "20% N 2p"], [37.0, 76.3, 2, "44% O 2s, 25% N 2s"], [39.2, 104.9, 4, "80% F 2s"], [40.7, 88.5, 2, "66% F 2s, 22% C 2s", "DFT's"], [287.6, 435.9, 2, "100% C 1s", "DFT's"], [396.8, 601.5, 2, "100% N 1s", "DFT's"], [526.2, 793.8, 2, "100% O 1s", "DFT's"], [675.7, 1012.8, 6, "100% F 1s", "DFT's"]], "BEB_cross_section_Å²": {"12 eV": 0.0564, "15 eV": 0.246, "20 eV": 0.981, "30 eV": 3.23, "50 eV": 5.94, "70 eV": 7.14, "100 eV": 7.71, "200 eV": 7.12, "500 eV": 4.72, "1000 eV": 3.01}, "its_peak": {"eV": 114, "Å²": 7.76}, "BEB_rate_coefficient_for_Maxwellian_electrons_m³_per_s": {"kT = 2 eV": 4.1e-17, "kT = 3 eV": 4.5e-16, "kT = 5 eV": 4.1e-15, "kT = 10 eV": 3.1e-14}, "agreement": "Its first level, at 11.07 eV, is 1% above ωB97M-V's vertical ionisation energy. Its peak is 16% above that on Hartree–Fock's levels, and its rate at kT = 3 eV is 16% above theirs."}, "in_ωB97M-V": {"dipole_moment_D": 0.23, "mean_polarisability_Å³": 4.3}, "atoms_in_ωB97X-D3(BJ)_Å": "F 0.000 0.000 0.000; C 0.525 1.039 0.638; F 0.437 2.121 -0.114; F -0.114 1.233 1.786; N 1.965 0.660 0.994; O 2.754 1.419 0.547", "run_times": ["ωB97X-D3(BJ) relaxations of a neutral species, with its vibrations, and its single points in four functionals and with spin–orbit coupling, and its ions at that structure, its Hartree–Fock orbitals and its dipole in small fields, in PySCF (6 atoms): 279 s on 4 vCPUs (AMD EPYC).", "ωB97X-D3(BJ) single points of a neutral and its cation, with the neutral's Hartree–Fock orbitals and G0W0 levels, in PySCF (6 atoms): 21 s on 4 vCPUs (AMD EPYC)."]}